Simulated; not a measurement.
{"formula": "ScIn", "space_group": "P4/mmm", "property": "orbital make-up of the electronic states", "method": {"name": "r²SCAN, with Löwdin's projections of the states", "program": "our DFT code", "known_error": "In our tests on 61 crystals, our DFT code and VASP agreed within 0.05 eV on a centre and 1 point on a share nine times in ten, but another choice of orbitals often changes a share by 10 to 60% of itself, and typically moves a centre by 0.1 eV, or by 0.3 for an early metal's d and 0.7 for a metal's p."}, "notes": ["Our DFT code projects the states on free atoms' orbitals, made orthogonal by Löwdin's method, and our own script averages over energy, so counts and shares are approximate.", "A shell's centre is the mean energy of the middle 80% of its filled states, over all its element's atoms, and its marks are the means around their 10% and 90% points. Its count includes its share of the bonds, so a formally empty shell has one too.", "Energies are from the Fermi level, and states are counted down to −17 eV. A shell may have gaps between its marks, so its centre is a mean and needn't be a level. Weight in a distant band can pull a mark far out, and the centre too.", "Densities of states are of both spins, and are converged to about 5%, except beside narrow peaks and in dips. Those at the Fermi level are averaged over about 0.1 eV, so beside a steep edge they take in its tail.", "The rest of the states lies in shells that aren't named, such as most elements' outer s, or in no orbital, as between the atoms. Most metals' empty p shells aren't projected on, so their neighbours' counts and shares take in part of that weight.", "The d shell of Sc is wide enough to take in part of the neighbours' states, so its weight in the filled states and at the Fermi level can be too high.", "These states are calculated without spin–orbit coupling, which would split In 5p."], "caution": "The crystal's structure or ground state is in some doubt; see the notes after the results.", "structure": {"cell": {"a": 3.197, "c": 4.359}, "sites": [["Sc", "1a", 0, 0, 0], ["In", "1d", 0.5, 0.5, 0.5]], "relaxed_in": "r²SCAN", "starting_structure": "a calculated one from the Open Quantum Materials Database"}, "values": {"filled_shells": {"Sc 3d": {"electrons_per_atom": 1.9, "centre_eV": -1.44, "lower_mark_eV": -4.6, "upper_mark_eV": -0.3}, "In 5s": {"electrons_per_atom": 1.1, "centre_eV": -5.93, "lower_mark_eV": -8.1, "upper_mark_eV": -2.8}, "In 5p": {"electrons_per_atom": 2.5, "centre_eV": -2.56, "lower_mark_eV": -6.3, "upper_mark_eV": -0.8}}, "states_at_the_fermi_level_per_eV_per_atom": 0.54, "mean_states_per_eV_per_atom_in_ranges_from_the_fermi_level": {"−1.5 to 0 eV": 0.64, "−0.3 to 0 eV": 0.49, "0 to 0.3 eV": 0.55, "0 to 1.5 eV": 0.73}, "shares_at_the_fermi_level_percent": {"Sc 3d": 76, "In 5p": 16, "In 5s": 2, "the rest": 7}, "states_at_the_fermi_level_per_eV_per_atom_of_its_element": {"Sc 3d": 0.82, "In 5s": 0.02, "In 5p": 0.17}}, "ground_state": {"method": "r²SCAN", "program": "our DFT code", "energy_above_hull_meV_per_atom": 0, "magnetic_order": "antiferromagnetic"}, "notes_on_the_results": {"notes": ["Within 1.5 eV of the Fermi level the density of states, per eV and atom and averaged over about 0.1 eV, is highest (1.03) at +0.80 eV. Within 1.5 eV of the Fermi level it is lowest (0.48) at −0.20 eV.", "The remaining notes are on the crystal's structure and ground state.", "The crystal's relaxation began in space group Pm-3m with 2 atoms in the primitive cell, and didn't keep that symmetry.", "Learned potentials relaxed some other structures of this formula and put them higher, and DFT didn't calculate them, so one may still be lower.", "Only some starts reach its moments, and DFT often gives such a metal moments that the real one lacks, so this one's may not be real.", "Against the structure on which the magnetic orders were first compared, the lowest one's relaxation strains the crystal by up to 20.6%."]}, "run_times": {"this_property": ["Our DFT code, r²SCAN single point with density of states (4 atoms, 484 k-points, 3,528-point k-mesh for the density of states, spin-polarised): 6 s on 16 vCPUs (AMD EPYC)."]}}